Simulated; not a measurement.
{"formula": "CaHf2N3", "space_group": "P6_3/mmc", "property": "band gap", "method": {"name": "HSE06, without phonons or spin–orbit coupling", "program": "dft", "known_error": "In our tests HSE06 closed several narrow gaps, of up to 0.3 eV, and an optical one of 0.75 eV. A zero can also be false where the real crystal has a lower symmetry."}, "notes": ["The calculation keeps the crystal's symmetry, so it could miss a gap that needs orbitals or charges to order, or atoms to pair."], "structure": {"cell": {"a": 3.238, "c": 16.481}, "sites": [["Ca", "2b", 0, 0, 0.25], ["Hf", "4f", "1/3", "2/3", 0.0812], ["N", "2a", 0, 0, 0], ["N", "4f", "1/3", "2/3", 0.6513]], "relaxed_in": "r²SCAN", "starting_structure": "a calculated one from the Alexandria database"}, "values": {"band_gap_eV": 0.0}, "ground_state": {"method": "r²SCAN", "program": "dft", "energy_above_hull_meV_per_atom": 18, "band_gap_eV": 0.0, "band_gap_with_spin_orbit_eV": 0.0, "magnetic_order": "none"}, "notes_on_the_results": {"notes": ["The remaining notes are on the crystal's structure and ground state.", "The crystal lies 18 meV per atom above another structure of this formula, one from our own calculations in space group P-3m1."]}, "run_times": {"this_property": ["HSE06 single point with band energies (12 atoms, 162 k-points, bands at 4 k-points): 73 s on 16 vCPUs (AMD EPYC)."]}}